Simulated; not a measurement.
{"formula": "CdSc2S4", "space_group": "Fd-3m", "property": "elastic stiffness", "method": {"name": "r²SCAN, from the stresses under strains of about 1% with the atoms relaxed, at 0 K", "program": "dft", "known_error": "In our tests of r²SCAN on semiconductors and insulators without moments, the bulk modulus was typically 6% from the measured one (167 crystals), and the shear modulus 4%, mostly too high (57)."}, "notes": ["The constants are the independent ones, in Voigt's notation.", "The first three moduli are a polycrystal's, as Hill's means of Reuss's and Voigt's bounds, and they give the sound speeds and the Debye temperature. The hydrostatic bulk modulus is a single crystal's, in the limit of zero pressure. The minimum conductivity is Cahill's estimate of what vibrations alone would carry in the same solid fully disordered, at high temperature, and isn't the crystal's.", "An elastically stable crystal can still have unstable vibrations.", "The remaining notes are on the crystal's structure and ground state.", "The gap in r²SCAN is typically 20 to 30% too narrow, by our tests."], "structure": {"origin_choice": 2, "cell": {"a": 10.774}, "sites": [["Cd", "8a", 0.125, 0.125, 0.125], ["Sc", "16d", 0.5, 0.5, 0.5], ["S", "32e", 0.2603, 0.2603, 0.2603]], "relaxed_in": "r²SCAN", "starting_structure": "a calculated one from the Materials Project"}, "values": {"bulk_modulus_GPa": 76.8, "shear_modulus_GPa": 26.8, "young_modulus_GPa": 72.1, "poisson_ratio": 0.34, "elastically_stable": true, "elastic_constants_GPa": {"C11": 98.9, "C12": 65.8, "C44": 37.0}, "density_g_per_cm3": 3.51, "hydrostatic_bulk_modulus_GPa": 76.8, "bulk_modulus_bounds_GPa": [76.8, 76.8], "shear_modulus_bounds_GPa": [24.8, 28.8], "universal_anisotropy_index": 0.8, "bulk_over_shear_modulus": 2.86, "young_moduli_along_x_y_z_GPa": [46.3, 46.3, 46.3], "linear_compressibilities_along_x_y_z_per_TPa": [4.34, 4.34, 4.34], "longitudinal_sound_speed_km_per_s": 5.66, "transverse_sound_speed_km_per_s": 2.76, "mean_sound_speed_km_per_s": 3.11, "debye_temperature_K": 328, "minimum_lattice_thermal_conductivity_W_per_m_K": 0.79}, "ground_state": {"method": "r²SCAN", "program": "dft", "energy_above_hull_meV_per_atom": 0, "magnetic_order": "none"}, "run_times": {"this_property": ["r²SCAN relaxation in a fixed cell for the elastic constants, 2 runs (14 atoms, 4×4×4 k-mesh, 3 steps): 11 s each on 16 vCPUs (AMD EPYC).", "r²SCAN relaxation in a fixed cell for the elastic constants (14 atoms, 4×4×4 k-mesh, 1 step): 12 s on 4 vCPUs (AMD EPYC).", "Together these used 6.7 vCPU-minutes."]}}